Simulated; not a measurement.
{"formula": "Sr2Pt2GaAl", "space_group": "Ibam", "property": "orbital make-up of the electronic states", "method": {"name": "r²SCAN, with Löwdin's projections of the states", "program": "our DFT code", "known_error": "In our tests on 61 crystals, our DFT code and VASP agreed within 0.05 eV on a centre and 1 point on a share nine times in ten, but another choice of orbitals often changes a share by 10 to 60% of itself, and typically moves a centre by 0.1 eV, or by 0.3 for an early metal's d and 0.7 for a metal's p."}, "notes": ["Our DFT code projects the states on free atoms' orbitals, made orthogonal by Löwdin's method, and our own script averages over energy, so counts and shares are approximate.", "A shell's centre is the mean energy of the middle 80% of its filled states, over all its element's atoms, and its marks are the means around their 10% and 90% points. Its count includes its share of the bonds, so a formally empty shell has one too.", "Energies are from the Fermi level, and states are counted down to −12 eV, or −17 for Ga 4s, Ga 4p and Al 3p. A shell may have gaps between its marks, so its centre is a mean and needn't be a level. Weight in a distant band can pull a mark far out, and the centre too.", "Densities of states are of both spins, and are converged to about 5%, except beside narrow peaks and in dips. Those at the Fermi level are averaged over about 0.1 eV, so beside a steep edge they take in its tail.", "The rest of the states lies in shells that aren't named, such as most elements' outer s, or in no orbital, as between the atoms. Most metals' empty p shells aren't projected on, so their neighbours' counts and shares take in part of that weight.", "The empty d shell of Sr is projected on for the shares, and not for the counts.", "The d shell of Sr is wide enough to take in part of the neighbours' states, so its weight at the Fermi level can be too high.", "These states are calculated without spin–orbit coupling, which would split Pt 5d."], "values": {"filled_shells": {"Pt 5d": {"electrons_per_atom": 9.2, "centre_eV": -3.49, "lower_mark_eV": -4.7, "upper_mark_eV": -2.5}, "Ga 4s": {"electrons_per_atom": 1.4, "centre_eV": -6.42, "lower_mark_eV": -9.1, "upper_mark_eV": -1.4}, "Ga 4p": {"electrons_per_atom": 2.3, "centre_eV": -3.36, "lower_mark_eV": -6.9, "upper_mark_eV": -0.4}, "Al 3p": {"electrons_per_atom": 2.2, "centre_eV": -3.52, "lower_mark_eV": -7.0, "upper_mark_eV": -0.4}}, "states_at_the_fermi_level_per_eV_per_atom": 0.6, "mean_states_per_eV_per_atom_in_ranges_from_the_fermi_level": {"−1.5 to 0 eV": 0.38, "−0.3 to 0 eV": 0.47, "0 to 0.3 eV": 0.68, "0 to 1.5 eV": 0.48}, "shares_at_the_fermi_level_percent": {"Sr 4d": 32, "Ga 4p": 19, "Al 3p": 16, "Pt 5d": 15, "Ga 4s": 1, "the rest": 17}, "states_at_the_fermi_level_per_eV_per_atom_of_its_element": {"Sr 4d": 0.57, "Pt 5d": 0.27, "Ga 4s": 0.048, "Ga 4p": 0.69, "Al 3p": 0.59}}, "structure": {"cell": {"a": 6.265, "b": 14.232, "c": 6.282}, "sites": [["Sr", "8j", 0.2467, 0.1723, 0], ["Pt", "8j", 0.2439, 0.4103, 0], ["Ga", "4a", 0, 0, 0.25], ["Al", "4b", 0.5, 0, 0.25]], "relaxed_in": "r²SCAN", "starting_structure": "a calculated one from the Alexandria database"}, "ground_state": {"method": "r²SCAN", "program": "our DFT code", "energy_above_hull_meV_per_atom": 33, "magnetic_order": "none"}, "notes_on_the_results": {"notes": ["Within 1.5 eV of the Fermi level the density of states, per eV and atom and averaged over about 0.1 eV, is highest (0.69) at +0.25 eV. It stays above half of that from −0.93 to +1.23 eV. Within 1.5 eV of the Fermi level it is lowest (0.20) at −1.25 eV."]}, "run_times": {"this_property": ["Our DFT code, r²SCAN single point with density of states, 2 runs (12 atoms, 6×6×6 k-mesh, 12×12×12 k-mesh for the density of states): 44 to 47 s each on 16 vCPUs (AMD EPYC).", "Of these, the runs added for the analysis of the shells (methods run: r²SCAN) used 13 vCPU-minutes.", "Of these, the runs added for the analysis of the Fermi level (methods run: r²SCAN) used 12 vCPU-minutes.", "A calculation may also rest on runs that weren't added for it."]}}